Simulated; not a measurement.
{"formula": "CuPd3O6", "space_group": "P1", "property": "electric field gradients and quadrupole couplings", "method": {"name": "r²SCAN+U (U = 3 eV on Cu)", "program": "dft", "known_error": "In our tests on 74 crystals, none a known magnet or with a U, 83 quadrupole couplings lay typically 10% from the measured ones, but small ones can be far off, and in four salts with nearly degenerate d orbitals Fe's Mössbauer splittings were mostly 1.6 to 3 times too large."}, "notes": ["The gradients are for atoms at rest. Vzz is the tensor's principal value of largest size. A coupling is the size of eQVzz/h, for the isotope's tabulated quadrupole moment Q (Stone, IAEA, INDC(NDS)-0833, 2021). A site's number counts its element's sites in the structure's order.", "The gradients are those of the magnetic state, whose order, uneven filling of the orbitals or slight distortion can give a site a gradient or an asymmetry that the structure's symmetry forbids. Where it makes a site's atoms differ, the largest is given. An NQR line leaves out the hyperfine field of that order, which would split it.", "The remaining notes are on the crystal's structure and ground state.", "In our tests on ten oxides and oxychlorides of divalent Cu, the gap in r²SCAN with a U missed measured ones by 0.4 eV on average, and was from 1.0 too narrow to 0.4 too wide.", "r²SCAN+U can choose the wrong magnetic order, or give one to a crystal that really has none.", "Where Cu is beyond divalent, the gap and the moments can be false: r²SCAN with a U gave both to LaCuO₃, whose films are paramagnetic metals (Wang et al., arXiv:2504.07369, 2025).", "With a U, an order of the d orbitals can distort a crystal far more than it really does."], "caution": "Some of these results are doubtful; see the notes after them.", "values": {"sites": {"Cu": {"Vzz_1e21_V_per_m2": -12.1, "asymmetry": 0.29, "Vzz_axis": "at 88° to its shortest bond (to O)", "isotope": "63Cu", "quadrupole_coupling_size_MHz": 64.2, "highest_NQR_line_MHz": 32.6}, "Pd1": {"Vzz_1e21_V_per_m2": null}, "Pd2": {"Vzz_1e21_V_per_m2": null}, "Pd3": {"Vzz_1e21_V_per_m2": null}, "O1": {"Vzz_1e21_V_per_m2": -4.46, "asymmetry": 0.41, "isotope": "17O", "quadrupole_coupling_size_MHz": 2.76, "highest_NQR_line_MHz": 0.804}, "O2": {"Vzz_1e21_V_per_m2": -6.95, "asymmetry": 0.23, "isotope": "17O", "quadrupole_coupling_size_MHz": 4.3, "highest_NQR_line_MHz": 1.28}, "O3": {"Vzz_1e21_V_per_m2": -11.2, "asymmetry": 0.33, "isotope": "17O", "quadrupole_coupling_size_MHz": 6.93, "highest_NQR_line_MHz": 2.04}, "O4": {"Vzz_1e21_V_per_m2": -13.6, "asymmetry": 0.07, "isotope": "17O", "quadrupole_coupling_size_MHz": 8.44, "highest_NQR_line_MHz": 2.53}, "O5": {"Vzz_1e21_V_per_m2": -14.5, "asymmetry": 0.16, "isotope": "17O", "quadrupole_coupling_size_MHz": 9.0, "highest_NQR_line_MHz": 2.69}, "O6": {"Vzz_1e21_V_per_m2": -13.8, "asymmetry": 0.26, "isotope": "17O", "quadrupole_coupling_size_MHz": 8.55, "highest_NQR_line_MHz": 2.53}}}, "structure": {"cell": {"a": 4.954, "b": 5.109, "c": 5.295, "alpha": 68.78, "beta": 86.72, "gamma": 65.34}, "sites": [["Cu", "1a", 0, 0, 0], ["Pd", "1a", 0.3205, 0.4214, 0.9211], ["Pd", "1a", 0.4958, 0.0312, 0.4781], ["Pd", "1a", 0.8264, 0.4002, 0.4376], ["O", "1a", 0.1235, 0.1864, 0.2114], ["O", "1a", 0.1947, 0.2331, 0.7026], ["O", "1a", 0.4468, 0.4671, 0.2498], ["O", "1a", 0.5869, 0.5854, 0.6952], ["O", "1a", 0.7502, 0.843, 0.2275], ["O", "1a", 0.8588, 0.9785, 0.6698]], "relaxed_in": "r²SCAN+U (U = 3 eV on Cu)", "starting_structure": "a calculated one from the Alexandria database"}, "ground_state": {"method": "r²SCAN+U", "program": "dft", "energy_above_hull_meV_per_atom": 102, "magnetic_order": "ferromagnetic"}, "notes_on_the_results": {"notes": ["In 10²¹ V/m², Vzz comes out as −17.0 (asymmetry 0.15) at Pd1, −1.57 (asymmetry 0.68) at Pd2 and −3.56 (asymmetry 0.31) at Pd3. That isn't given as a value, since it's what is left of large parts that cancel, on which our codes have disagreed.", "By Löwdin's projections, Cu's d orbitals hold 9.29 electrons, and dxy + dx²−y² − (dxz + dyz)/2 − dz² is −0.60, with z along the axis of Vzz. These counts move charge from anions to cations, so they compare only between sites with like neighbours, and to about 0.03 electron. A positive imbalance makes Vzz more positive, but uneven p orbitals, which aren't counted, often outweigh it.", "The remaining notes are on the crystal's structure and ground state.", "The crystal's relaxation moved far from the starting structure.", "The crystal's relaxation began in space group R3 with 10 atoms in the primitive cell, and didn't keep that symmetry.", "The crystal lies 102 meV per atom above another structure of this formula, one from OQMD in space group Cmmm.", "The electrons with a U may settle in several states, and this is the lowest that a search found in this cell."]}, "run_times": {"this_property": ["r²SCAN+U single point with electric field gradients (10 atoms, 392 k-points, spin-polarised): 81 s on 16 vCPUs (Intel Xeon).", "r²SCAN+U single point (10 atoms, 392 k-points, spin-polarised): 93 s on 16 vCPUs (Intel Xeon).", "Together these used 46 vCPU-minutes."]}}